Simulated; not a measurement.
{"formula": "RbNdTe4", "space_group": "P4/nbm", "property": "orbital make-up of the electronic states", "method": {"name": "r²SCAN+rVV10, with Löwdin's projections of the states", "program": "our DFT code", "known_error": "In our tests on 61 crystals, our DFT code and VASP agreed within 0.05 eV on a centre and 1 point on a share nine times in ten, but another choice of orbitals often changes a share by 10 to 60% of itself, and typically moves a centre by 0.1 eV, or by 0.3 for an early metal's d and 0.7 for a metal's p."}, "notes": ["Our DFT code projects the states on free atoms' orbitals, made orthogonal by Löwdin's method, and our own script averages over energy, so counts and shares are approximate.", "A shell's centre is the mean energy of the middle 80% of its filled states, over all its element's atoms, and its marks are the means around their 10% and 90% points. Its count includes its share of the bonds, so a formally empty shell has one too.", "Energies are from the valence-band top, and states are counted down to −17 eV. A shell may have gaps between its marks, so its centre is a mean and needn't be a level. Weight in a distant band can pull a mark far out, and the centre too.", "The shares of the highest filled and the lowest empty state are means over any states that are degenerate with them. Those within 0.3 eV can differ, since a flatter band nearby can outweigh that state.", "The rest of the states lies in shells that aren't named, such as most elements' outer s, or in no orbital, as between the atoms. Most metals' empty p shells aren't projected on, so their neighbours' counts and shares take in part of that weight.", "The d shell of Nd is wide enough to take in part of the neighbours' states, so its weight in the filled states can be too high.", "These states are calculated without spin–orbit coupling, which would split Rb 4p and Te 5p.", "The remaining notes are on the crystal's structure and ground state.", "Nd is calculated as trivalent, with its 4f electrons held in the core, so their moment and levels are left out. Its PAW file is pslibrary's, regenerated with an added f projector that was set by agreement with VASP.", "Without spin–orbit coupling, a narrow gap in r²SCAN+rVV10 of a compound of Sb, Te, Hg or Tl can be too wide as well as too narrow.", "The ground state's values with spin–orbit coupling are our DFT code's without it, plus the changes that VASP finds in r²SCAN, since our DFT code can't add it with our PAW files that hold 4f electrons in the core."], "values": {"filled_shells": {"Rb 4p": {"electrons_per_atom": 6.0, "centre_eV": -11.79, "lower_mark_eV": -12.0, "upper_mark_eV": -11.7}, "Nd 5d": {"electrons_per_atom": 2.0, "centre_eV": null, "lower_mark_eV": null, "upper_mark_eV": -1.3}, "Te 5s": {"electrons_per_atom": 1.8, "centre_eV": -11.31, "lower_mark_eV": -12.7, "upper_mark_eV": -9.1}, "Te 5p": {"electrons_per_atom": 4.4, "centre_eV": -2.84, "lower_mark_eV": -5.0, "upper_mark_eV": -1.3}}, "shares_within_0.3_eV_of_the_valence_band_top_percent": {"Te 5p": 85, "Nd 5d": 14, "the rest": 1}, "shares_within_0.3_eV_of_the_conduction_band_bottom_percent": {"Te 5p": 62, "Nd 5d": 23, "Te 5s": 7, "the rest": 7}, "shares_of_the_highest_filled_state_percent": {"Te 5p": 86, "Nd 5d": 14, "the rest": 1}, "shares_of_the_lowest_empty_state_percent": {"Te 5p": 59, "Nd 5d": 25, "Te 5s": 10, "the rest": 6}}, "structure": {"origin_choice": 2, "cell": {"a": 6.939, "c": 9.04}, "sites": [["Rb", "2a", 0.25, 0.25, 0], ["Nd", "2b", 0.25, 0.25, 0.5], ["Te", "8m", 0.1076, 0.8924, 0.2904]], "relaxed_in": "r²SCAN+rVV10", "starting_structure": "a measured one from the Crystallography Open Database"}, "ground_state": {"method": "r²SCAN+rVV10", "program": "our DFT code", "energy_above_hull_meV_per_atom": 0, "magnetic_order_without_4f_moments": "none"}, "notes_on_the_results": {"notes": ["Part of Nd 5d lies far down, among the s bands, which pull its lower mark down to −9.3 eV, and can pull its centre too, which comes out at −3.11 eV, so neither is given as a value.", "The highest energy at which Rb 4p holds most of the states is −11.64 eV, and the next band begins 0.90 eV above that."]}, "run_times": {"this_property": ["Our DFT code, r²SCAN+rVV10 single point with density of states (12 atoms, 100 k-points, 384-point k-mesh for the density of states): 26 s on 16 vCPUs (AMD EPYC)."]}}